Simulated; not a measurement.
{"step": "OCCH2CC(O)O* → CCH2CC(O)O* + O*", "face": "Ir(100)", "about": "Part of a network of reactions for the thermal atomic layer deposition of Ir on itself. The slab was cut from the crystal at rev-vdW-DF2's lattice (a = 3.859 Å), and is 7.7 Å thick, with its lowest 60% of atoms held. In rev-vdW-DF2 its surface energy is 22% above that of the lowest face that was tried, (111). In rev-vdW-DF2's tests of this slab with Cl, CO and an adatom, a finer k-mesh than the energies' moved an energy of adsorption by up to 0.009 eV (0.5%), a wider cell (where the site was the same) by 0.02 eV (0.9%), and more held layers by 0.06 eV (3.3%), where the percentages are of those energies' mean size. This face is as it was cut. A real clean Ir(100) takes on a denser, nearly hexagonal top layer, which many adsorbates undo, and which wasn't calculated.", "method": "Plane-wave PAW DFT in our DFT code. rev-vdW-DF2 made the structures and vibrations, from starts that learned potentials proposed, and r²SCAN+rVV10, optB88-vdW and RPBE are single points on those structures. optB88-vdW is close kin to rev-vdW-DF2, so their agreement shows little, and RPBE has no dispersion, so it binds large fragments too weakly. A star marks what is adsorbed. Each fragment is alone in its cell on a clean face, where a film that grows is crowded and rough. Energies are electronic, with no zero-point energy unless they say so. The slab is Ir80, with its lowest 48 atoms held, in a cell of 1.19 nm² by 25 Å, with a dipole correction. Its k-mesh is 2×2 shifted for structures and 3×3 shifted for energies, which are extrapolated from a Gaussian smearing of 0.2 eV. Each energy had a search for lower electronic states. rev-vdW-DF2's also tested for a magnet, and the other methods have spin only where it found one. Wavenumbers are with the slab held still, so by the reduced mass the stretch of a bond to one of its atoms is too low, by up to about half where that atom is much the lighter. Reactants and products are each at their lowest found, and apart, from runs that aren't among those timed here. Atoms count as bonded within 1.22 times the sum of their covalent radii plus 0.1 Å, and hollows of different stacking aren't told apart.", "search": "The learned potential PET-MAD began 18 scans and 40 guesses with the bonds half made, and refined the lowest, which it also tried at 24 other places. Another learned potential climbed from 32 copies of the lowest tops. DFT tried 3 of the lowest paths, and a lower one may exist. Moves between sites and conformers are taken to be faster than the step. One calculator jumped between all these structures, which is the likely cause of any warning on its trajectory's energy.", "known_errors": ["Against 15 barriers of small molecules on Ru, Rh, Ir and NiAl, derived from measurements (three are those of functionals that match molecular beams, one of them RPBE), the mean absolute error was 0.41 eV (46% of the mean size) in rev-vdW-DF2, 0.50 (55%) in r²SCAN+rVV10, 0.35 (39%) in optB88-vdW and 0.16 (18%) in RPBE. On average rev-vdW-DF2 put the 7 from the gas 0.56 eV (77%) too low, the 5 splittings on the surface 0.29 eV (31%) too low and the 3 recombinations 0.28 eV (22%) too high. In rev-vdW-DF2, 29 differences between them of over 0.2 eV (0.87 on average) were 58% off, and 86% had the right sign. So rev-vdW-DF2 missed our pass mark (0.2 eV and 25%, with differences under 50% off and 85% right in sign). RPBE met it. Trends between faces are barely tested. No measured case had a halogen, a precursor or a large ligand, or was on Mo or a silicide.", "A random 162 steps were searched again on PET-MAD alone, about three times as hard and from another seed. In rev-vdW-DF2 its top was over 0.1 eV lower (about 14% of a typical barrier) in 24, and that much higher in 11. Only 10 of the lower ones were converged saddles that lead to the products, and those were at most 0.5 eV lower.", "As a test of the program alone, VASP made r²SCAN+rVV10 single points on the same structures for 1099 steps of smaller fragments without spin. Its barriers differed from our DFT code's by a mean 0.004 eV (0.6% of their mean size), and by at most 0.03."], "outcome": "The top is a saddle that was converged on DFT's forces, with a negative curvature along its mode. DFT relaxations from its two sides gave the structures before and after it. Those could stop at 0.05 eV/Å, so either may be a shelf and no true minimum.", "top_above_the_reactants_eV": {"rev-vdW-DF2": 1.02, "r²SCAN+rVV10": 1.02, "optB88-vdW": 1.07, "RPBE": 1.24, "range": "0.22 eV, 20% of their mean size (0.05 eV without RPBE)"}, "reaction_energy_eV": {"rev-vdW-DF2": -0.08, "r²SCAN+rVV10": -0.18, "optB88-vdW": -0.05, "RPBE": 0.12, "range": "0.30 eV, 279% of their mean size (0.13 eV without RPBE)", "signs": "differ, but only by RPBE's"}, "rates": {"about": "By transition-state theory, at kT/h over the highest in free energy of the top and the two sides, with no tunnelling, diffusion or count of equivalent paths. Where two fragments meet, a constant is per site, and is to be multiplied by both coverages. The adsorbate's atoms vibrate harmonically on a rigid slab, with imaginary modes and those under 50 cm⁻¹ raised to that, which understates the entropy of what is loosely bound.", "°C": [200, 300, 400], "forward": {"rev-vdW-DF2_zero_point_change_to_the_top_eV": -0.06, "rev-vdW-DF2_prefactor_over_the_top_at_300_°C_per_s": "9.8e+11", "log10_rate_constant_per_s": {"rev-vdW-DF2": [1.8, 3.6, 4.8], "r²SCAN+rVV10": [1.8, 3.6, 4.8], "optB88-vdW": [1.3, 3.1, 4.5], "RPBE": [-0.6, 1.6, 3.2], "range": [2.4, 2.0, 1.6], "range_without_RPBE": [0.5, 0.5, 0.3]}}, "backward": {"rev-vdW-DF2_zero_point_change_to_the_top_eV": -0.03, "rev-vdW-DF2_prefactor_over_the_top_at_300_°C_per_s": "5.5e+12", "log10_rate_constant_per_s": {"rev-vdW-DF2": [1.3, 3.4, 4.8], "r²SCAN+rVV10": [0.3, 2.5, 4.0], "optB88-vdW": [1.2, 3.3, 4.7], "RPBE": [1.1, 3.1, 4.6], "range": [1.0, 0.9, 0.8], "range_without_RPBE": [1.0, 0.9, 0.8]}}}, "in_rev-vdW-DF2": {"apart": {"OCCH2CC(O)O*": "C to 1 Ir; C to 2 Ir; O to 2 Ir", "CCH2CC(O)O*": "C to 2 Ir (×2); O to 2 Ir", "O*": "O to 2 Ir"}, "along_the_path": {"before": {"eV_against_the_top_on_the_structures_mesh": -1.03, "parting_O1–C2_Å": 1.28, "bonded": "O to 1 Ir; C to 2 Ir (×2); O to 2 Ir"}, "top": {"eV_against_the_top_on_the_structures_mesh": 0.0, "parting_O1–C2_Å": 1.89, "bonded": "O to 2 Ir (×2); C to 2 Ir (×2)"}, "after": {"eV_against_the_top_on_the_structures_mesh": -0.75, "parting_O1–C2_Å": 2.79, "bonded": "O to 2 Ir (×2); C to 2 Ir (×2)"}}, "at_the_top": {"bonds_to_the_slab_Å": {"O1–Ir(s)": [2.03, 2.07], "C2–Ir(s)": [1.93, 2.01], "C6–Ir(s)": [2.09, 2.09], "O9–Ir(s)": [2.13, 2.13]}, "own_bonds_Å": {"C2–C3": 1.51, "C3–H4": 1.1, "C3–H5": 1.1, "C3–C6": 1.56, "C6–C7": 1.5, "C7–O8": 1.2, "C7–O9": 1.43}, "bader_charge_e": -1.44, "bader_charges_e": {"O1": -0.71, "C2": -0.13, "C3": 0.07, "H4": 0.07, "H5": 0.06, "C6": -0.24, "C7": 1.42, "O8": -1.07, "O9": -0.92}, "work_function_eV": {"clean": 5.81, "with_it": 6.0}, "d_band_centre_of_the_bonded_atoms_when_clean_eV": -2.02, "largest_move_of_a_slab_atom_Å": 0.19, "wavenumbers_cm-1": "434i 55 177 245 269 282 293 321 406 417 468 489 529 553 644 709 772 899 911 1010 1075 1089 1200 1395 1718 2921 2966", "structure_Å": "O1 0.00 0.00 1.58; C2 -1.15 -1.49 1.41; C3 -1.06 -2.58 2.44; H4 -0.13 -2.52 3.03; H5 -1.91 -2.55 3.14; C6 -1.10 -3.89 1.60; C7 -1.13 -5.16 2.38; O8 -1.14 -5.24 3.58; O9 -1.13 -6.38 1.63; Ir(s) 0.37 -1.34 0.10; Ir(s) 0.20 1.46 0.12; Ir(s) -2.52 -1.21 0.09; Ir(s) 0.27 -3.97 0.02; Ir(s) -2.49 -3.94 0.04; Ir(s) 0.30 -6.69 0.08; Ir(s) -2.55 -6.67 0.07"}}, "run_times": ["a search for a fragment's poses with the learned potential PET-MAD (89 atoms): 1,645 s on 16 vCPUs (Intel Xeon).", "a search for a step's saddles with the learned potential PET-MAD (89 atoms): 647 s on 16 vCPUs (Intel Xeon).", "rev-vdW-DF2 search for a saddle and its ends in our DFT code, with the learned potential PET-MAD choosing the steps (89 atoms): 1,435 s on 16 vCPUs (Intel Xeon).", "rev-vdW-DF2 relaxation of a slab in our DFT code (80 atoms): 58 s on 16 vCPUs (Intel Xeon).", "rev-vdW-DF2 single point on a slab in our DFT code, with a search for lower electronic states, 3 runs (80 to 89 atoms): 29 to 641 s each on 16 vCPUs (AMD EPYC).", "r²SCAN+rVV10 single point on a slab in our DFT code, with a search for lower electronic states, 2 runs (80 to 89 atoms): 193 to 810 s each on 16 vCPUs (AMD EPYC, Intel Xeon).", "optB88-vdW single point on a slab in our DFT code, with a search for lower electronic states, 2 runs (80 to 89 atoms): 49 to 96 s each on 16 vCPUs (AMD EPYC).", "RPBE single point on a slab in our DFT code, with a search for lower electronic states, 2 runs (80 to 89 atoms): 56 to 62 s each on 16 vCPUs (AMD EPYC).", "searches for saddles and their ends with a learned potential, and not DFT (89 atoms): 11 s on one shared H100.", "rev-vdW-DF2 force constants of an adsorbate by finite differences in our DFT code, 2 runs (89 atoms): 689 to 894 s each on 16 vCPUs (AMD EPYC)."]}